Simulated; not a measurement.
{"formula": "Yb4Ru7Sb6", "space_group": "Im-3m", "property": "plasma frequency and Fermi velocity", "method": {"name": "r²SCAN", "program": "The DFT code and BoltzTraP2 26.3.1", "known_error": "In our tests on 28 metals, its plasma frequencies missed the measured ones by 13% in the median and were mostly too high, most of all in the magnets Fe and FeSn, at 1.7 and 2.6 times the measured."}, "notes": ["BoltzTraP2 interpolated the bands from 72 irreducible k-points. The sums over the Fermi surface are at 300 K, without spin–orbit coupling. The plasma frequency is Drude's, unscreened. All electrons are taken to have one mean free path λ, which isn't calculated. Correlations that make electrons heavier are left out.", "These are the figures of the magnetic order that is given, and can change much with that order.", "The remaining notes are on the crystal's structure and ground state.", "r²SCAN binds trivalent Yb too weakly, by about 0.6 eV for each Yb atom beyond its usual error, and divalent YbCl₂ by 0.4, in our tests against measurement. It also puts Yb's filled 4f levels too high, which narrows the gap of a compound of divalent Yb or closes it.", "r²SCAN can give a metal moments that are too large, or that the real one lacks, and can choose the wrong order."], "caution": "The crystal's structure or ground state is in some doubt; see the notes after the results.", "structure": {"cell": {"a": 8.666}, "sites": [["Yb", "8c", 0.25, 0.25, 0.25], ["Ru", "2a", 0, 0, 0], ["Ru", "12d", 0.25, 0, 0.5], ["Sb", "12e", 0.3131, 0, 0]], "relaxed_in": "r²SCAN", "starting_structure": "a calculated one from the Open Quantum Materials Database"}, "values": {"plasma_frequency_eV": 1.75, "rms_fermi_velocity_1e5_m_per_s": 1.72, "resistivity_times_mean_free_path_1e-16_ohm_m2": 32.9, "spin_polarisation_of_current_percent": 39}, "ground_state": {"method": "r²SCAN", "program": "dft", "energy_above_hull_meV_per_atom": 28, "magnetic_order": "ferromagnetic"}, "notes_on_the_results": {"notes": ["The mean plasma frequency is 1.46 eV for the majority spin and 0.97 eV for the minority spin, which add in squares. In these sums the two spins have 0.20 and 0.57 states per eV and atom, with root-mean-square velocities of 2.83 and 1.10 × 10⁵ m/s. With one relaxation time, the current's spin polarisation is 39%, in favour of the majority spin.", "The remaining notes are on the crystal's structure and ground state.", "Spin–orbit coupling takes the ground state's density of states at the Fermi level from 0.88 to 1.29 per eV per atom. So large a change may come from a sharp peak, and is then unreliable."]}, "run_times": {"this_property": ["r²SCAN single point with band energies, 7 runs (17 atoms, 256 k-points, spin-polarised): from 17 s (bands at 16 k-points) to 77 s (bands at 160 k-points) on 16 vCPUs (AMD EPYC), summing to 5.9 min.", "BoltzTraP2, band interpolation and Boltzmann transport, 3 runs (17 atoms, 29 bands): from 7 s (16 irreducible k-points) to 8 s (72 irreducible k-points) on 4 vCPUs (AMD EPYC), summing to 22 s.", "Together these used 96 vCPU-minutes."]}}